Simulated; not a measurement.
{"formula": "YSc2Au", "space_group": "Immm", "property": "relaxed structure and formation energy", "method": {"name": "r²SCAN", "program": "our DFT code", "known_error": "On alloys and other crystals with few anions or none in our tests, it missed measured formation enthalpies by 0.05 eV per atom and volumes by 1.5% on average. Its competing phases and elements may have used any of our builds. Put on one zero, their energies agreed within 0.13 meV per atom in nine of ten, but about one magnetic run in fifty ended in another state."}, "notes": ["A learned potential took the relaxation's first steps, and DFT finished it. No distortion of lower symmetry was looked for, except any that an order of spins or orbitals brings, so the crystal may be unstable against one.", "The values with spin–orbit coupling rest on a further run, with no atom moved. All the others leave it out. In our tests on six compounds, our DFT code and VASP differed by 0.01 eV per atom on average in the coupling's effect on the formation energy.", "The hull is built from a list of measured and predicted phases of these elements, in the same method. Most of those were relaxed by a learned potential and then loosely by DFT, which in a few left the potential's cell as it was.", "In our tests the cohesive energies of 22 transition metals missed by 0.4 eV per atom on average, and a compound carries its elements' errors in proportion.", "The states at the Fermi level are averaged over about 0.1 eV.", "The formation energy is relative to hcp Y (ferromagnetic in r²SCAN, unlike the real metal; the moments lower that metal by about 40 meV per Y atom), hcp Sc (ferromagnetic in r²SCAN, unlike the real metal; the moments lower that metal by about 40 meV per Sc atom) and fcc Au.", "Our list of phases has no other structure of this formula, so none was compared."], "values": {"formation_energy_eV_per_atom": -0.445, "energy_above_hull_meV_per_atom": 106, "cohesive_energy_eV_per_atom": 4.34, "band_gap_eV": 0.0, "states_at_fermi_level_per_eV_per_atom": 0.83, "unenhanced_sommerfeld_coefficient_mJ_per_K2_per_mol_of_atoms": 1.96, "density_g_per_cm3": 6.47, "volume_Å3_per_atom": 24.1, "magnetic_order": "none", "formation_energy_with_spin_orbit_eV_per_atom": -0.467, "band_gap_with_spin_orbit_eV": 0.0, "states_at_fermi_level_with_spin_orbit_per_eV_per_atom": 0.83, "dimensions_of_bonding": 3, "is_polar": false, "nearest_neighbours_Å": {"Sc–Au": 2.87, "Y–Au": 3.09}, "neighbours": {"Y": "4 Au at 3.09 Å, 8 Sc (4 at 3.40 and 4 at 3.59 Å) and 2 Y at 3.52 Å", "Sc": "2 Au at 2.87 Å (76° apart), 6 Sc (4 at 3.21 and 2 at 3.52 Å) and 4 Y (2 at 3.40 and 2 at 3.59 Å)", "Au": "4 Sc at 2.87 Å and 4 Y at 3.09 Å"}, "shortest_distances_of_other_pairs_Å": {"Au–Au": 3.52}, "lowest_mixture_of_other_formulas": [{"formula": "YScAu", "space_group": "Pnma", "share_of_atoms": 0.75, "formation_energy_eV_per_atom": -0.734, "structure_is_by_analogy": true}, {"formula": "Sc", "share_of_atoms": 0.25}], "energy_above_that_mixture_meV_per_atom": 106}, "structure": {"cell": {"a": 3.516, "b": 5.076, "c": 10.798}, "sites": [["Y", "2a", 0, 0, 0], ["Sc", "4j", 0.5, 0, 0.2903], ["Au", "2c", 0.5, 0.5, 0]], "relaxed_in": "r²SCAN", "before_relaxation": {"source": "a calculated one from the Alexandria database", "space_group": "Immm", "cell": {"a": 3.533, "b": 5.074, "c": 10.767}, "sites": [["Y", "2a", 0, 0, 0], ["Sc", "4j", 0.5, 0, 0.2869], ["Au", "2c", 0.5, 0.5, 0]]}}, "notes_on_the_results": {"notes": ["No lower state came from starting with parallel or opposed spins."]}, "run_times": {"relaxation_and_ground_state": ["The learned potential PET-MAD, first guess at the structure, which DFT may not use (4 atoms): 18 s on 4 vCPUs (AMD EPYC).", "Our DFT code, r²SCAN single point, 10 runs: from 9 s (4 atoms, 320 k-points, light settings) to 40 s (8 atoms, 160 k-points, spin-polarised, light settings) on 4 vCPUs (Intel Xeon), summing to 3.2 min.", "Our DFT code, r²SCAN single point, 2 runs (8 atoms, spin-polarised, light settings): 7 s (240 k-points) and 21 s (216 k-points) on 16 vCPUs.", "Our DFT code, r²SCAN relaxation (4 atoms, 432 k-points, 6 steps): 25 s on 4 vCPUs (Intel Xeon).", "Our DFT code, r²SCAN relaxation (4 atoms, 2,560 k-points, 6 steps): 41 s on 16 vCPUs (Intel Xeon).", "Our DFT code, r²SCAN single point with band energies (4 atoms, 480 k-points, bands at 408 k-points): 19 s on 4 vCPUs (Intel Xeon).", "Our DFT code, r²SCAN single point with density of states (4 atoms, 2,000 k-points): 7 s on 16 vCPUs (AMD EPYC).", "Our DFT code, r²SCAN+SOC single point with density of states (4 atoms, 2,000 k-points): 37 s on 16 vCPUs (Intel Xeon).", "Together these used 47 vCPU-minutes."]}}